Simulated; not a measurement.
{"formula": "BaCaSn2", "space_group": "Cmcm", "property": "electric field gradients and quadrupole couplings", "method": {"name": "r²SCAN", "program": "dft", "known_error": "In our tests on 74 crystals, 83 quadrupole couplings of various elements lay typically 10% from the measured ones, and within 25% four times in five, though small ones can be far off."}, "notes": ["The gradients are for atoms at rest. Vzz is the tensor's principal value of largest size. A coupling is the size of eQVzz/h, for the isotope's tabulated quadrupole moment Q (Stone, IAEA, INDC(NDS)-0833, 2021).", "Spin–orbit coupling is left out, which can move the gradients at and beside Sn. In our tests it moved some heavy elements' by next to nothing, and Bi's in Bi₂Se₃ by over half."], "caution": "Some of these results are doubtful; see the notes after them.", "values": {"sites": {"Ba": {"Vzz_1e21_V_per_m2": 10.2, "asymmetry": 0.03, "Vzz_axis": "along b (towards a neighbouring Ca)", "isotope": "137Ba", "quadrupole_coupling_size_MHz": 58.1, "highest_NQR_line_MHz": 29.0}, "Ca": {"Vzz_1e21_V_per_m2": -0.9, "asymmetry": 0.34, "isotope": "43Ca", "quadrupole_coupling_size_MHz": 0.89, "highest_NQR_line_MHz": 0.189}, "Sn": {"Vzz_1e21_V_per_m2": -19.1, "asymmetry": 0.64}}}, "structure": {"cell": {"a": 5.262, "b": 13.88, "c": 7.507}, "sites": [["Ba", "4c", 0, 0.0578, 0.25], ["Ca", "4c", 0, 0.7827, 0.25], ["Sn", "8f", 0, 0.3939, 0.0558]], "relaxed_in": "r²SCAN", "starting_structure": "a calculated one from the Alexandria database"}, "ground_state": {"method": "r²SCAN", "program": "dft", "energy_above_hull_meV_per_atom": 35, "magnetic_order": "none"}, "notes_on_the_results": {"notes": ["At Ca and Sn, a coarser mesh of k-points may change the gradient by up to a quarter, or by 0.04 × 10²¹ V/m² where it is small."]}, "run_times": {"this_property": ["r²SCAN single point with electric field gradients, 2 runs (8 atoms): 13 s (756 k-points) and 23 s (1,536 k-points) on 16 vCPUs (AMD EPYC)."]}}